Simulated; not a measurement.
{"formula": "MnIn(BO3)2", "space_group": "P-1", "property": "band gap and magnetic moments under pressure", "method": {"name": "r²SCAN+U (U = 1.7 eV on Mn), from cells of slightly less and more volume with the shape and atoms relaxed, at 0 K", "program": "dft", "known_error": "In our tests of r²SCAN on nine mostly stiff crystals without moments, the gap's dE/d ln V was on average 1.0 eV from the measured one and its dE/dP 7 meV per GPa, though a soft crystal's error per GPa can be many times that, and those tests say nothing of a magnet's slopes."}, "notes": ["The remaining notes are on the crystal's structure and ground state.", "In our tests on oxides, the gap in r²SCAN with a U missed measured ones by 0.5 eV on average, and was about as often too wide as too narrow.", "r²SCAN+U can choose the wrong magnetic order, or give one to a crystal that really has none."], "caution": "Some of these results are doubtful; see the notes after them.", "structure": {"cell": {"a": 4.661, "b": 4.73, "c": 5.626, "alpha": 89.87, "beta": 66.55, "gamma": 62.04}, "sites": [["Mn", "1a", 0, 0, 0], ["In", "1g", 0, 0.5, 0.5], ["B", "2i", 0.4956, 0.7575, 0.2366], ["O", "2i", 0.2042, 0.0363, 0.2335], ["O", "2i", 0.2166, 0.2231, 0.7641], ["O", "2i", 0.4985, 0.4699, 0.2517]], "relaxed_in": "r²SCAN+U (U = 1.7 eV on Mn)", "starting_structure": "a calculated one from the Alexandria database"}, "values": {"gap_slope_with_pressure_meV_per_GPa": -2.2, "gap_slope_with_log_volume_eV": 0.34, "least_direct_gap_slope_with_log_volume_eV": 0.3, "log_moment_slope_with_log_volume": 0.29, "hydrostatic_bulk_modulus_GPa": 157}, "ground_state": {"method": "r²SCAN+U", "program": "dft", "energy_above_hull_meV_per_atom": 10, "band_gap_eV": 1.6, "magnetic_order": "antiferromagnetic"}, "notes_on_the_results": {"notes": ["With 2% less and more volume (steps of 0.02 in ln V), and the shape and atoms relaxed, in the same magnetic order, the pressure changes by +3.32 and −2.96 GPa, which is a bulk modulus of 157 GPa. Each 1% of volume changes a by 0.16%, b by 0.22% and c by 0.45%, and the angles too.", "The r²SCAN+U gap changes by −8 meV when squeezed and by +5 meV when stretched, so dE/d ln V is 0.34 eV and dE/dP is −2.2 meV per GPa.", "The least direct gap changes by −7 meV when squeezed and by +5 meV when stretched, so its dE/d ln V is 0.30 eV and its dE/dP is −1.9 meV per GPa.", "The integral of the spin density's size, which is 0.43 μB per atom, changes by −0.56% when squeezed and by +0.59% when stretched, so d ln m/d ln V is 0.29.", "A slope of under 1 eV in the volume is within the method's error, so even its sign is unsure."]}, "run_times": {"this_property": ["r²SCAN+U relaxation in a fixed cell, 9 runs (20 atoms, 216 k-points, spin-polarised): from 30 s (2 steps) to 52 s (6 steps) on 16 vCPUs (AMD EPYC), summing to 6.5 min.", "r²SCAN+U single point with band energies, 3 runs (20 atoms, 216 k-points, spin-polarised): from 23 s (bands at 92 k-points) to 28 s (bands at 99 k-points) on 16 vCPUs (AMD EPYC), summing to 77 s.", "Together these used 2.1 vCPU-hours."]}}